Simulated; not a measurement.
{"formula": "SrAg2AsS4", "space_group": "I222", "property": "magnetic ground state among collinear orders", "method": {"name": "r²SCAN", "program": "dft", "known_error": "On metals with no moment on V to Ni or in an f shell in our tests, it told rightly whether a magnet has a net moment or is an antiferromagnet in 4 of 7, gave moments to 7 of 18 that have no magnetic order, and made weak magnets' moments several times too large. Its competing phases and elements may have used any of our builds. Put on one zero, their energies agreed within 0.13 meV per atom in nine of ten, but about one magnetic run in fifty ended in another state."}, "notes": ["The moments are spins alone, and a site's is that within a sphere whose radius is about 0.4 of its atom's shortest bond."], "caution": "Some of these results are doubtful; see the notes after them.", "values": {"magnetic_order": "antiferromagnetic", "kind_of_order_is_decided_in_this_method": true, "net_moment_μB_per_formula_unit": 0.0, "site_moments_μB": {"Ag": [0.01, -0.01], "As": [0.1, -0.1], "S": [0.12, -0.12, 0.11, -0.11]}, "list_of_orders": [{"order": "the ground state's order (spins opposed in half of the S–S pairs at 3.69 Å, none at 4.93 Å and all at 5.08 Å)", "energy_meV_per_magnetic_atom": -2.4}, {"order": "spins opposed in half of the S–S pairs at 3.69 Å, all at 4.93 Å and none at 5.08 Å", "energy_meV_per_magnetic_atom": -2.3}, {"order": "spins opposed in half of the S–S pairs at 3.69 Å, all at 4.93 Å and all at 5.08 Å", "energy_meV_per_magnetic_atom": -1.5}, {"order": "spins opposed in all of the S–S pairs at 3.69 Å, none at 4.93 Å and none at 5.08 Å", "energy_meV_per_magnetic_atom": -0.5}, {"order": "parallel spins", "energy_meV_per_magnetic_atom": 0}]}, "structure": {"cell": {"a": 6.804, "b": 7.041, "c": 7.74}, "sites": [["Ag", "4i", 0, 0, 0.304], ["Sr", "2b", 0.5, 0, 0], ["As", "2d", 0, 0.5, 0], ["S", "8k", 0.196, 0.3066, 0.1734]], "relaxed_in": "r²SCAN", "starting_structure": "a calculated one from the Alexandria database"}, "ground_state": {"method": "r²SCAN", "program": "dft", "energy_above_hull_meV_per_atom": 104}, "notes_on_the_results": {"notes": ["By their coarse meshes of k-points, the list's energies can be several meV off.", "Spins are parallel out to 2.33 Å, and opposed in half of the S–S pairs at 3.69 Å and in 1/3 at 3.79 Å. Each spin is spread over several atoms or lies between them. The spin density's absolute value adds up to 0.94 μB per formula unit, and the moments within atomic spheres, without their signs, to 0.56. The state that counts as parallel spins has a net moment of 0.92 μB per formula unit. DFT often gives a metal weak moments that the real one lacks, so this one's may not be real.", "This is the lowest state found from ten collinear starts. The list's distances and energies, per As or S atom, are from rougher runs with fewer k-points, on the structure relaxed from parallel spins. With the full k-points, and relaxed only where that promised a gain, this state lies 2.8 meV per As or S atom below parallel spins. Relaxing this order promised next to no gain, so its structure is the one to which the parallel start relaxed. The list leaves out the starts that lost their opposed spins, or that were compared only on other k-points.", "The ground state's bands, in r²SCAN, touch or overlap only slightly, and that functional can close a real gap.", "In a separate calculation of its elastic constants at 0 K, a strain lowered the structure's energy, so it came out mechanically unstable. These values are for it undistorted. That separate calculation had parallel spins, on the nearly identical structure to which they relax."]}}